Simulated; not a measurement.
{"material": "amorphous B₀.₆Si₀.₄N₁.₁₃ on 3C-SiC", "family": "amorphous insulators on silicon, germanium and other cubic channels", "design": {"channel": "3C-SiC", "host": "B", "guest": "Si", "share": 0.4, "nitrogen": 1}, "what": "one cell of amorphous B₀.₆Si₀.₄N₁.₁₃", "formula": "B40N76Si27", "method": "Quenched from the melt with the learned potential PET-MAD, which also gave the vibrations, and relaxed with its cell in r²SCAN (our DFT code). The gap with vibrations is from one snapshot, so its difference from the gap at rest is noisy. A gap is at Γ. It passes over one filled level for every 20 anions, and up to as many empty ones that are spread over fewer than ten atoms. The optical permittivity is from r²SCAN in VASP.", "check_against_measurements": {"summary": "This method failed its check, against internal photoemission from one group on 12 channels and photoemission from seven groups on silicon. Between channels, a change in the insulator's conduction edge over the channel's valence edge was 0.68 eV off (root mean square), where 0.5 was allowed and predicting no change gives 0.70. A change of insulator was 0.69 eV off for electrons, against 0.64, and 0.87 for holes, against 0.92. Without silica, both were about twice as far off as predicting no change. Against internal photoemission, the conduction edges of insulators other than silica lay 0.5 eV too low on silicon, on average, and 0.5 eV too high on germanium. Barriers for holes were 0.7 eV too high on average, and Al₂O₃'s and HfO₂'s on silicon 0.9 to 2.3 eV too high. Nine of the alloy channels weren't compared, SiGe among them. The channel's gap, which the barrier for electrons subtracts, is unchecked, as are the density, the permittivity and the bonds.", "properties": {}}, "caveats": ["By our own rule, a cell is partly crystallised if its cations' strongest Bragg peak is over half a perfect crystal's. Glassy ones have 0.15 to 0.4 of it, and some lie between.", "The hybrid's gaps of these glasses can miss those of real films by about 2 eV either way. Silica's is 9.9 eV against a measured 8.9 (Afanas'ev and Stesmans, 2000)."], "quench_ps": 14.1, "partly_crystallised": false, "density_g_cm3": 2.585, "optical_permittivity_zz": 3.804, "gap_ev": {"r2scan": 3.615, "hse06": 4.479, "dielectric_dependent_pbe0": 5.356, "dielectric_dependent_pbe0_with_vibrations": 4.716}, "cations": {"B": {"anions_around": 3.05, "median_bond_angstrom": 1.464}, "Si": {"anions_around": 4.0, "median_bond_angstrom": 1.752}}, "largest_force_left_ev_angstrom": 0.06, "structure_from_learned_potential": {"lattice_angstrom": [[11.327, 0.0, 0.0], [0.0, 11.327, 0.0], [0.0, 0.0, 11.327]], "sites_fractional": [["N", 0.8606, 0.6782, 0.6749], ["N", 0.1544, 0.0179, 0.7681], ["N", 0.1807, 0.3647, 0.9657], ["B", 0.3396, 0.0614, 0.359], ["N", 0.309, 0.9299, 0.363], ["N", 0.4361, 0.6808, 0.9654], ["B", 0.9544, 0.1182, 0.2699], ["N", 0.9031, 0.1764, 0.9677], ["N", 0.3885, 0.4345, 0.7167], ["B", 0.6049, 0.9534, 0.374], ["N", 0.658, 0.3575, 0.2732], ["N", 0.5956, 0.5203, 0.9288], ["N", 0.1128, 0.8158, 0.417], ["B", 0.3724, 0.2481, 0.5179], ["N", 0.7185, 0.0722, 0.7694], ["N", 0.6092, 0.7595, 0.1526], ["B", 0.0993, 0.4933, 0.6922], ["Si", 0.3797, 0.2882, 0.7518], ["B", 0.0572, 0.6332, 0.1461], ["N", 0.077, 0.5566, 0.0499], ["N", 0.0951, 0.3922, 0.4502], ["Si", 0.883, 0.0571, 0.0519], ["B", 0.5947, 0.7902, 0.7977], ["B", 0.6504, 0.6075, 0.517], ["Si", 0.9362, 0.5833, 0.3343], ["N", 0.1856, 0.9296, 0.1128], ["N", 0.475, 0.7606, 0.3461], ["N", 0.9101, 0.8491, 0.455], ["B", 0.2194, 0.834, 0.3471], ["B", 0.6073, 0.0052, 0.7746], ["Si", 0.7487, 0.6901, 0.1557], ["N", 0.4426, 0.9202, 0.045], ["B", 0.7275, 0.4777, 0.651], ["N", 0.8242, 0.3508, 0.079], ["B", 0.9517, 0.8244, 0.0824], ["B", 0.9193, 0.1807, 0.6662], ["Si", 0.4305, 0.6589, 0.4541], ["Si", 0.7829, 0.4237, 0.1963], ["N", 0.5583, 0.129, 0.0735], ["B", 0.0966, 0.4042, 0.8799], ["Si", 0.7654, 0.8569, 0.9515], ["N", 0.8222, 0.6822, 0.2919], ["N", 0.7445, 0.996, 0.022], ["B", 0.544, 0.3835, 0.2246], ["N", 0.4276, 0.2819, 0.903], ["N", 0.201, 0.5093, 0.6227], ["B", 0.0161, 0.1559, 0.4778], ["B", 0.3648, 0.2366, 0.205], ["Si", 0.3934, 0.9755, 0.9088], ["N", 0.3306, 0.6441, 0.7438], ["Si", 0.9339, 0.7806, 0.7593], ["N", 0.1217, 0.1149, 0.106], ["N", 0.0487, 0.7596, 0.129], ["N", 0.2429, 0.7573, 0.2413], ["Si", 0.2323, 0.4598, 0.4839], ["N", 0.9923, 0.4332, 0.6536], ["B", 0.003, 0.7582, 0.4568], ["B", 0.4386, 0.6912, 0.6917], ["N", 0.5152, 0.9419, 0.2701], ["N", 0.9839, 0.3565, 0.8576], ["N", 0.0588, 0.842, 0.6988], ["Si", 0.3203, 0.721, 0.8728], ["N", 0.4625, 0.2371, 0.6225], ["Si", 0.0236, 0.939, 0.4029], ["Si", 0.229, 0.61, 0.2764], ["Si", 0.5399, 0.1896, 0.9213], ["Si", 0.0518, 0.9919, 0.6564], ["B", 0.165, 0.8131, 0.1535], ["Si", 0.1642, 0.4358, 0.0999], ["N", 0.6207, 0.2007, 0.4432], ["N", 0.9392, 0.6621, 0.8601], ["N", 0.6194, 0.4241, 0.6812], ["Si", 0.175, 0.8668, 0.8019], ["Si", 0.6591, 0.4215, 0.8295], ["B", 0.2055, 0.0359, 0.0514], ["B", 0.863, 0.6004, 0.7761], ["Si", 0.0186, 0.3456, 0.3217], ["N", 0.4259, 0.3385, 0.2439], ["B", 0.9109, 0.3898, 0.7521], ["Si", 0.4855, 0.4223, 0.5935], ["N", 0.0751, 0.5887, 0.2673], ["N", 0.8942, 0.4412, 0.3034], ["N", 0.6584, 0.2672, 0.8627], ["B", 0.0683, 0.9962, 0.1477], ["N", 0.1693, 0.7422, 0.8975], ["N", 0.2487, 0.2247, 0.7901], ["N", 0.3726, 0.1113, 0.2439], ["N", 0.6738, 0.7366, 0.507], ["N", 0.7182, 0.546, 0.1256], ["N", 0.9191, 0.0552, 0.6911], ["B", 0.8718, 0.2429, 0.0828], ["N", 0.513, 0.0548, 0.8461], ["N", 0.5997, 0.8868, 0.7165], ["Si", 0.5241, 0.7885, 0.0325], ["N", 0.7588, 0.5398, 0.547], ["B", 0.923, 0.2505, 0.8735], ["B", 0.2984, 0.5264, 0.7068], ["N", 0.5144, 0.4731, 0.1354], ["B", 0.1594, 0.2273, 0.1431], ["B", 0.7376, 0.1977, 0.7916], ["N", 0.0599, 0.0399, 0.5094], ["N", 0.843, 0.8888, 0.8211], ["N", 0.5417, 0.6776, 0.7693], ["B", 0.864, 0.6181, 0.5634], ["N", 0.8524, 0.2533, 0.7512], ["N", 0.3704, 0.1313, 0.4642], ["N", 0.9753, 0.9461, 0.0607], ["N", 0.8343, 0.7754, 0.0584], ["N", 0.2783, 0.0767, 0.946], ["B", 0.2206, 0.1081, 0.822], ["B", 0.5806, 0.8158, 0.2655], ["N", 0.5714, 0.9767, 0.497], ["B", 0.5236, 0.6168, 0.8866], ["N", 0.5327, 0.5501, 0.505], ["N", 0.2849, 0.2557, 0.1092], ["N", 0.0145, 0.0032, 0.2716], ["N", 0.9872, 0.2346, 0.5745], ["B", 0.6088, 0.5152, 0.063], ["N", 0.6898, 0.8763, 0.3291], ["N", 0.9846, 0.2006, 0.3621], ["N", 0.2954, 0.5865, 0.4113], ["B", 0.4174, 0.8716, 0.3313], ["B", 0.6452, 0.277, 0.3632], ["Si", 0.0758, 0.6219, 0.9107], ["N", 0.3534, 0.3684, 0.4958], ["N", 0.8798, 0.1463, 0.1725], ["B", 0.6552, 0.0625, 0.054], ["N", 0.2818, 0.5093, 0.1705], ["N", 0.099, 0.3311, 0.1937], ["N", 0.9562, 0.6377, 0.4768], ["Si", 0.782, 0.7852, 0.4024], ["Si", 0.5726, 0.84, 0.572], ["Si", 0.4615, 0.0258, 0.1553], ["Si", 0.5181, 0.1227, 0.5163], ["Si", 0.2855, 0.2562, 0.9556], ["B", 0.0228, 0.3567, 0.5572], ["N", 0.6296, 0.8054, 0.9208], ["N", 0.8033, 0.4791, 0.7682], ["N", 0.3304, 0.8677, 0.826], ["N", 0.4434, 0.7535, 0.5802], ["B", 0.8273, 0.0018, 0.7591], ["N", 0.1249, 0.5135, 0.8175], ["B", 0.3939, 0.4478, 0.174]]}, "structure_after_r2scan": {"lattice_angstrom": [[11.194, -0.193, 0.161], [-0.193, 11.422, 0.072], [0.161, 0.072, 11.334]], "sites_fractional": [["N", 0.856, 0.6783, 0.6731], ["N", 0.1745, 0.0128, 0.764], ["N", 0.1841, 0.3807, 0.9649], ["B", 0.3396, 0.0631, 0.3527], ["N", 0.3132, 0.9315, 0.3606], ["N", 0.4358, 0.6749, 0.9687], ["B", 0.9504, 0.1178, 0.2745], ["N", 0.9079, 0.1809, 0.9722], ["N", 0.3717, 0.4285, 0.7212], ["B", 0.6097, 0.958, 0.3719], ["N", 0.6482, 0.363, 0.2783], ["N", 0.5949, 0.5176, 0.9273], ["N", 0.1138, 0.8195, 0.4143], ["B", 0.3686, 0.2451, 0.5182], ["N", 0.7275, 0.069, 0.7716], ["N", 0.6105, 0.7588, 0.1547], ["B", 0.0971, 0.4967, 0.6807], ["Si", 0.3729, 0.2815, 0.7511], ["B", 0.0546, 0.6359, 0.1422], ["N", 0.0706, 0.5586, 0.0468], ["N", 0.0966, 0.3947, 0.4442], ["Si", 0.8877, 0.0577, 0.0546], ["B", 0.598, 0.7888, 0.7967], ["B", 0.6453, 0.6126, 0.5202], ["Si", 0.9328, 0.5834, 0.3338], ["N", 0.1848, 0.9341, 0.1274], ["N", 0.4767, 0.7677, 0.3484], ["N", 0.9102, 0.8488, 0.458], ["B", 0.2227, 0.8358, 0.3445], ["B", 0.613, 0.0026, 0.7745], ["Si", 0.7484, 0.6881, 0.1551], ["N", 0.4452, 0.9132, 0.0471], ["B", 0.7198, 0.4749, 0.6474], ["N", 0.8175, 0.3451, 0.0857], ["B", 0.9543, 0.8252, 0.0806], ["B", 0.9337, 0.1815, 0.6726], ["Si", 0.4277, 0.6651, 0.4556], ["Si", 0.778, 0.4235, 0.1982], ["N", 0.5612, 0.1268, 0.0667], ["B", 0.1003, 0.4099, 0.8772], ["Si", 0.7675, 0.8564, 0.952], ["N", 0.8199, 0.6825, 0.2915], ["N", 0.7474, 0.9942, 0.0214], ["B", 0.5357, 0.3863, 0.2291], ["N", 0.4328, 0.2803, 0.8974], ["N", 0.2017, 0.516, 0.6137], ["B", 0.0214, 0.1565, 0.479], ["B", 0.3634, 0.2351, 0.2], ["Si", 0.3975, 0.9661, 0.9104], ["N", 0.3315, 0.6376, 0.7502], ["Si", 0.9351, 0.778, 0.7558], ["N", 0.1239, 0.1159, 0.1055], ["N", 0.0488, 0.7603, 0.1281], ["N", 0.2445, 0.7588, 0.2399], ["Si", 0.2368, 0.4603, 0.4799], ["N", 0.9904, 0.4332, 0.6484], ["B", 0.0023, 0.7594, 0.4544], ["B", 0.4389, 0.6882, 0.6942], ["N", 0.5231, 0.948, 0.2674], ["N", 0.9822, 0.3679, 0.8609], ["N", 0.0652, 0.8427, 0.6982], ["Si", 0.3229, 0.7162, 0.8757], ["N", 0.4424, 0.2174, 0.6276], ["Si", 0.026, 0.9417, 0.4061], ["Si", 0.2292, 0.6122, 0.2731], ["Si", 0.5397, 0.1847, 0.9171], ["Si", 0.0651, 0.9937, 0.6587], ["B", 0.1652, 0.8149, 0.1569], ["Si", 0.1565, 0.4435, 0.1], ["N", 0.6148, 0.2028, 0.4486], ["N", 0.9398, 0.6542, 0.8523], ["N", 0.6074, 0.422, 0.6806], ["Si", 0.1856, 0.8623, 0.7973], ["Si", 0.6527, 0.4163, 0.8275], ["B", 0.2105, 0.0349, 0.0574], ["B", 0.8591, 0.5962, 0.7706], ["Si", 0.0142, 0.3456, 0.3209], ["N", 0.4153, 0.3381, 0.2471], ["B", 0.9107, 0.3891, 0.7504], ["Si", 0.472, 0.4353, 0.5983], ["N", 0.073, 0.5893, 0.262], ["N", 0.8898, 0.4404, 0.305], ["N", 0.663, 0.2633, 0.8591], ["B", 0.0671, 0.9984, 0.1527], ["N", 0.1693, 0.7408, 0.8963], ["N", 0.239, 0.2223, 0.8113], ["N", 0.373, 0.1109, 0.2355], ["N", 0.6717, 0.7393, 0.507], ["N", 0.7188, 0.5448, 0.1236], ["N", 0.9358, 0.059, 0.7028], ["B", 0.8703, 0.2418, 0.0889], ["N", 0.5156, 0.0512, 0.8432], ["N", 0.6042, 0.8862, 0.7156], ["Si", 0.5242, 0.7831, 0.0353], ["N", 0.7502, 0.5431, 0.546], ["B", 0.9258, 0.2574, 0.8788], ["B", 0.2783, 0.5231, 0.7212], ["N", 0.5107, 0.4729, 0.136], ["B", 0.1564, 0.2293, 0.1385], ["B", 0.745, 0.1946, 0.7922], ["N", 0.0669, 0.0421, 0.5101], ["N", 0.8484, 0.886, 0.8205], ["N", 0.5435, 0.6768, 0.7691], ["B", 0.8574, 0.6217, 0.5613], ["N", 0.8614, 0.2528, 0.753], ["N", 0.3645, 0.1329, 0.4565], ["N", 0.9774, 0.9475, 0.0635], ["N", 0.8367, 0.7735, 0.0545], ["N", 0.2832, 0.0576, 0.9488], ["B", 0.2268, 0.1004, 0.8354], ["B", 0.5861, 0.8217, 0.2648], ["N", 0.5683, 0.9772, 0.4942], ["B", 0.5227, 0.6132, 0.8863], ["N", 0.5242, 0.557, 0.51], ["N", 0.2858, 0.2594, 0.1037], ["N", 0.0107, 0.0066, 0.2759], ["N", 0.9989, 0.2346, 0.5757], ["B", 0.6084, 0.5128, 0.0612], ["N", 0.6952, 0.8813, 0.3281], ["N", 0.9814, 0.1998, 0.3659], ["N", 0.2986, 0.5867, 0.4044], ["B", 0.422, 0.8762, 0.3313], ["B", 0.6373, 0.2803, 0.3677], ["Si", 0.0746, 0.6199, 0.9051], ["N", 0.3563, 0.3677, 0.4986], ["N", 0.8776, 0.1436, 0.1766], ["B", 0.6583, 0.0614, 0.0486], ["N", 0.2781, 0.5101, 0.1699], ["N", 0.0932, 0.3298, 0.1892], ["N", 0.953, 0.6393, 0.4741], ["Si", 0.782, 0.7875, 0.4003], ["Si", 0.5716, 0.8421, 0.5723], ["Si", 0.4633, 0.0234, 0.1513], ["Si", 0.5076, 0.1181, 0.5179], ["Si", 0.2871, 0.2755, 0.9554], ["B", 0.0256, 0.3578, 0.5541], ["N", 0.6303, 0.8039, 0.9201], ["N", 0.7987, 0.4742, 0.7613], ["N", 0.3409, 0.8596, 0.8238], ["N", 0.4401, 0.7541, 0.5834], ["B", 0.837, 0.0016, 0.7636], ["N", 0.1364, 0.5144, 0.8055], ["B", 0.3874, 0.4456, 0.1729]]}, "run_times": ["r²SCAN and HSE06 on the channel's crystal in our DFT code (8 atoms): 9 s on 16 vCPUs (AMD EPYC).", "melt, quench and vibrations of the glass with PET-MAD, 6 runs (143 atoms): 1,501 to 4,120 s each on 4 vCPUs (AMD EPYC, Intel Xeon).", "r²SCAN relaxation of the glass in our DFT code, 4 runs (143 atoms): 183 to 341 s each on 16 vCPUs (Intel Xeon).", "levels of the glass in our DFT code, once with HSE06 and twice with dielectric-dependent PBE0, 4 runs (143 atoms): 163 to 369 s each on 16 vCPUs (AMD EPYC, Intel Xeon).", "r²SCAN relaxation of the glass in our DFT code, with no result, 2 runs: 175 to 1,071 s each on 16 vCPUs (AMD EPYC, Intel Xeon).", "melt and quench of the insulator on the channel with PET-MAD, 10 runs (267 atoms): 775 to 1,856 s each on 16 vCPUs (AMD EPYC, Intel Xeon).", "r²SCAN relaxation of the stack in our DFT code, 10 runs (267 atoms): 91 to 273 s each on 16 vCPUs (AMD EPYC, Intel Xeon)."]}